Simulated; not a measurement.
{"formula": "LiZnSb", "space_group": "P6_3mc", "property": "lattice thermal conductivity", "of": {"temperature_K": 300}, "method": {"name": "the phonons' Boltzmann equation with three-phonon, four-phonon and isotope scattering, and wave-like tunnelling between branches, on forces from r²SCAN", "program": "The DFT code, phono3py 4.13 and FourPhonon 1.3, with our own scripts for the force constants", "known_error": "In our test of r²SCAN near 300 K on 7 crystals with such strongly damped phonons, it was typically a factor of 1.4 from the measured value, and mostly too low."}, "notes": ["The crystal is taken as perfectly ordered, and any mixing of its elements on one kind of site, as in a solid solution, would usually lower the conductivity, and greatly if their masses differ widely.", "The conductivity is a mean over directions, for the perfect lattice as it is at 0 K, whether or not that survives to this temperature.", "The force constants were fitted to the forces in 124 randomly displaced supercells, with Born charges found by perturbation theory with r²SCAN.", "The strongest bonds set the cubic forces' share, which says little of a loosely held atom.", "The carriers' medians are weighted by the heat that each mode carries, and that of the free path needn't be the product of the other two. These medians follow whichever modes still carry the heat, so more scattering can raise them.", "Branches are counted from the lowest at each wavevector.", "The phonons' mesh has 2,025 wavevectors, and a listed mode's share of the heat is that of all its equivalent wavevectors together. The modes nearest Γ also stand for the longer waves that the mesh misses, so their shares, and those of the lowest frequencies, depend on the mesh. The four-phonon rates are sampled at random, so the lifetime and share of a mode that is scattered mostly that way can be far off.", "Tunnelling between branches is in the conductivity, and is left out of the shares of the heat and of the medians.", "Wavevectors q are in the reciprocal axes of the conventional cell.", "The values leave out spin–orbit coupling.", "The remaining notes are on the crystal's structure and ground state.", "With spin–orbit coupling a gap in r²SCAN is usually too narrow, so it needn't be nearer the real one than the gap without."], "caution": "Some of these results are doubtful; see the notes after them.", "structure": {"cell": {"a": 4.42, "c": 7.171}, "sites": [["Li", "2a", 0, 0, 0], ["Zn", "2b", "1/3", "2/3", 0.167], ["Sb", "2b", "1/3", "2/3", 0.7844]], "relaxed_in": "r²SCAN", "starting_structure": "a calculated one from the Materials Project"}, "values": {"conductivity_W_per_m_K": 2.1, "conductivity_by_axis_W_per_m_K": {"a": 2.0, "b": 2.0, "c": 2.4}, "isotopically_pure_conductivity_W_per_m_K": 2.1, "conductivity_in_100_nm_grains_W_per_m_K": 1.7, "conductivity_by_axis_within_one_100_nm_grain_W_per_m_K": {"a": 1.6, "b": 1.6, "c": 1.9}, "frequency_below_which_heat_is_carried_in_100_nm_grains_cm-1": {"50%": 51, "90%": 114}, "percent_of_heat_by_the_lowest_three_branches_in_100_nm_grains": 72, "lattice_thermal_diffusivity_mm2_per_s": 1.1, "isochoric_heat_capacity_MJ_per_m3_K": 1.95, "heat_carriers": {"median_free_path_nm": 11, "median_speed_km_per_s": 2.1, "median_lifetime_ps": 4.6, "percent_of_heat_capacity_that_carries_half_the_heat": 1.8}, "frequency_below_which_heat_is_carried_cm-1": {"50%": 47, "90%": 102}, "percent_of_heat_by_frequency_cm-1": {"0 to 20": 8, "20 to 40": 34, "40 to 60": 28, "60 to 80": 15, "80 to 100": 5, "100 to 120": 3, "120 to 140": 1, "140 to 160": 2, "over 160": 3}, "percent_of_heat_by_branch": {"1": 29, "2": 22, "3": 26, "4": 5, "5": 8, "6": 3, "7 to 18": 7}, "modes_that_carry_the_most_heat": [{"branch": 3, "at": "q = (1/15, 0, 0)", "equivalent_wavevectors": 6, "frequency_cm-1": 24, "speed_km_per_s": 4.1, "lifetime_ps": 40, "percent_of_heat": 6.6}, {"branch": 2, "at": "q = (1/15, 0, 1/9)", "equivalent_wavevectors": 12, "frequency_cm-1": 20, "speed_km_per_s": 2.5, "lifetime_ps": 37, "percent_of_heat": 3.9}, {"branch": 3, "at": "q = (1/15, 0, 1/9)", "equivalent_wavevectors": 12, "frequency_cm-1": 31, "speed_km_per_s": 3.9, "lifetime_ps": 13, "percent_of_heat": 3.2}, {"branch": 3, "at": "q = (0, 0, 1/9)", "equivalent_wavevectors": 2, "frequency_cm-1": 22, "speed_km_per_s": 4.2, "lifetime_ps": 47, "percent_of_heat": 2.6}, {"branch": 2, "at": "q = (1/15, 0, 0)", "equivalent_wavevectors": 6, "frequency_cm-1": 14, "speed_km_per_s": 2.3, "lifetime_ps": 44, "percent_of_heat": 2.4}, {"branch": 1, "at": "q = (1/15, 0, 1/9)", "equivalent_wavevectors": 12, "frequency_cm-1": 16, "speed_km_per_s": 2.0, "lifetime_ps": 28, "percent_of_heat": 2.0}, {"branch": 1, "at": "q = (1/15, 0, 0)", "equivalent_wavevectors": 6, "frequency_cm-1": 12, "speed_km_per_s": 1.9, "lifetime_ps": 42, "percent_of_heat": 1.7}, {"branch": 3, "at": "q = (1/15, 1/15, 1/9)", "equivalent_wavevectors": 12, "frequency_cm-1": 44, "speed_km_per_s": 3.6, "lifetime_ps": 8.6, "percent_of_heat": 1.5}], "heat_capacity_weighted_anharmonic_linewidth_percent_of_frequency": 6.2, "that_linewidth_without_four_phonon_scattering_percent": 4.1, "cubic_forces_at_classical_thermal_displacements_percent_of_harmonic": 25, "four_phonon_percent_of_heat_carrying_phonons_scattering": 18, "tunnelling_percent_of_conductivity": 9}, "ground_state": {"method": "r²SCAN", "program": "dft", "energy_above_hull_meV_per_atom": 0, "magnetic_order": "none"}, "notes_on_the_results": {"notes": ["The conductivity would be 22% higher without four-phonon scattering, and 1% lower in the relaxation-time approximation.", "Our own correction for the longest sound waves, which phono3py's mesh samples poorly, gives 9% of the conductivity.", "The grains' walls are taken to scatter every phonon. The conductivity in grains includes 0.19 W/(m K) of tunnelling, which was calculated again with the walls' scattering added to the modes' widths. The values by axis within one grain include tunnelling.", "Tunnelling isn't calculated again for the mean values without four-phonon scattering and with one isotope of each element, but is held at 0.19 W/(m K).", "By the fitted force constants, the lowest optical mode at Γ is 65 cm⁻¹, moving the atoms mostly perpendicular to c, with 66% of its kinetic energy on Sb and 34% on Zn; and the lowest mode of the waves that double the cell, at M, is 17 cm⁻¹, moving the atoms mostly perpendicular to c, with 57% of its kinetic energy on Sb and 37% on Zn. Under 40 cm⁻¹ the fit can be off by tens of cm⁻¹, and can hide a weak instability. A mode can be low because its atoms are heavy, so these shares needn't show which atom is held most loosely.", "At 300 K its phonons are strongly damped. Heat then also shifts their frequencies, which is left out, and can change the value by a third or more.", "A separate calculation of its harmonic spectrum, by frozen waves, found no imaginary mode at its own wavevectors.", "The remaining notes are on the crystal's structure and ground state.", "Without spin–orbit coupling, a narrow gap in r²SCAN of a compound of Sb, Te, Hg or Tl can be too wide as well as too narrow."]}, "run_times": {"this_property": ["Drawing of randomly displaced supercells: 2 s on 4 vCPUs (AMD EPYC).", "r²SCAN single point, 127 runs: from 5 s (18 atoms, 16 k-points) to 60 s (30 atoms, 12 k-points) on 4 vCPUs, summing to 32 min.", "r²SCAN single point (30 atoms, 16 k-points): 7 s on 16 vCPUs (AMD EPYC 9R45).", "r²SCAN DFPT permittivity and Born charges with their ground state (6 atoms, 245 k-points, 1,764-point k-mesh for the density and further k-points of its own for the field's response): 3.4 min on 4 vCPUs (Intel Xeon 6975P-C).", "phono3py and FourPhonon, phonon Boltzmann transport with three-phonon scattering and randomly sampled four-phonon processes, after a fit of force constants to given forces (6 atoms, 2,025 three-phonon q-points): 2.7 min on 16 vCPUs (Intel Xeon).", "Together these used 3.2 vCPU-hours."]}}